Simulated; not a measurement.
{"formula": "Ag3CuS2", "space_group": "I4_1/amd", "property": "relaxed structure and ground state", "method": {"name": "LDA", "program": "dft", "in_general": "The crystal is relaxed with density functional theory in a plane-wave PAW code, using LDA, the local density approximation, with spin. DFT starts from a learned potential's guess (PET-MAD or PET-OMat) where that lies near the starting structure, and from the starting structure too where the guess goes far. A few collinear magnetic orders are tried wherever a moment survives, and the relaxation keeps the starting symmetry unless such an order lowers it. All this is at 0 K, for perfectly ordered crystals, without zero-point energy, spin–orbit coupling, a Hubbard U or long-range dispersion forces.", "caveats": ["Its PAW files were made for PBE, and in tests two programs' LDA formation energies typically differed by 0.01 eV per atom, and by 0.02 in oxides."]}, "values": {"volume_Å3_per_atom": 16.41, "density_g_per_cm3": 7.61, "formation_energy_eV_per_atom": -0.034, "band_gap_eV": 0.0, "magnetic_order": "none"}, "structure": {"origin_choice": 2, "cell": {"a": 7.932, "c": 12.522}, "sites": [["Ag", "8c", 0, 0, 0], ["Ag", "16g", 0.3127, 0.5627, 0.875], ["Cu", "8e", 0, 0.25, 0.2354], ["S", "16h", 0, -0.0181, 0.2164]], "relaxed_in": "LDA", "starting_structure": "a measured one from the Crystallography Open Database", "before_relaxation": {"space_group": "I4_1/amd", "origin_choice": 2, "cell": {"a": 8.671, "c": 11.757}, "sites": [["Ag", "8c", 0, 0, 0], ["Ag", "16g", 0.3119, 0.5619, 0.875], ["Cu", "8e", 0, 0.25, 0.2153], ["S", "16h", 0, 0.001, 0.2125]]}}, "measured": ["Measured at an unlisted temperature: a = 8.671 Å and c = 11.757 Å (Baker et al., Australian Journal of Chemistry, 1992; COD 9012598). The relaxed volume is 10.9% smaller. In the measured cell, the relaxed fractional coordinates put every atom within 0.24 Å of its measured place. One Ag atom's 2 nearest Cu in the measured crystal lie at a mean of 2.97 Å, and in the relaxed one the same atoms lie at a mean of 2.73 Å. Either the calculation or the measurement may be at fault, since published coordinates are often much less sure than the cell."], "notes_on_the_results": {"notes": ["Relaxed Ag₃CuS₂: space group I4_1/amd, 24 atoms in the primitive cell, 16.41 Å³ per atom, 7.61 g/cm³", "Neighbours: Ag1 has 6 S (2 at 2.71 and 4 at 2.74 Å) and 4 Ag at 2.97 Å [AgS₆ octahedron, angles 79 to 101°]. Ag2 has 4 S (2 at 2.56 and 2 at 2.81 Å), 4 Cu (2 at 2.73 and 2 at 3.20 Å) and 6 Ag (4 at 2.97 and 2 at 3.28 Å). Cu has 2 S at 2.14 Å (167° apart) and 8 Ag (4 at 2.73 and 4 at 3.20 Å). S has 1 Cu at 2.14 Å and 7 Ag at 2.56 to 2.81 Å. The shortest Cu–Cu distance is 3.50 Å.", "Formation energy: −0.034 eV per atom, from fcc Ag (space group Fm-3m), fcc Cu (space group Fm-3m) and orthorhombic S₈ (space group Fddd).", "Magnetism: no moments. No lower state came from starting with parallel spins.", "Band gap (LDA): none, as the valence and conduction bands overlap, by at least 0.17 eV. The density of states at the Fermi level, averaged over about 0.1 eV, is 0.03 per eV per atom."]}, "run_times": {"this_calculation": ["LDA single point, 5 runs (24 atoms): from 9 s (3×3×3 k-mesh, spin-polarised) to 25 s (245 k-points) on 4 vCPUs (AMD EPYC), summing to 88 s.", "LDA relaxation, 2 runs (24 atoms): 8 s (5×5×5 k-mesh, 2 steps) and 14 s (75 k-points, 10 steps) on 16 vCPUs (AMD EPYC).", "LDA single point with band energies, 4 runs (24 atoms, 5×5×5 k-mesh): from 9 s (bands at 37 k-points) to 32 s (bands at 202 k-points) on 16 vCPUs (AMD EPYC), summing to 75 s.", "Together these used 32 vCPU-minutes."]}}